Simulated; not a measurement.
{"formula": "KNa2CuF8", "space_group": "P-1", "property": "effective masses", "method": {"name": "r²SCAN without spin–orbit coupling or phonons, as the bare bands' conductivity masses, averaged over each edge's carriers at 300 K", "program": "The DFT code and BoltzTraP2 26.3.1"}, "notes": ["A carrier's mass is the harmonic mean over directions.", "The distance to the next band is the least at one k-point, among the states within 0.1 eV of the edge.", "The moments are held in their order, which a real crystal may have lost at 300 K. Another order, even of nearly the same energy, can halve or double a heavy mass.", "Values are capped at 50 mₑ. A heavier mass is only rough, and the interpolation's noise can make it far too light.", "The remaining notes are on the crystal's structure and ground state.", "r²SCAN can choose the wrong magnetic order, or give one to a crystal that really has none."], "caution": "Some of these results are doubtful; see the notes after them.", "values": {"electron_mass_mₑ": 17, "electron_masses_by_direction_mₑ": {"at 8° from b": 8.4, "at 6° from [10−1]": 18, "at 20° from a": "over 50"}, "electron_density_of_states_mass_mₑ": 13, "effective_density_of_conduction_states_at_300_K_per_cm3": 1.2e+21, "distance_to_the_next_conduction_band_of_its_spin_eV": 0.52, "hole_mass_mₑ": 18, "hole_masses_by_direction_mₑ": {"along b": 7.2, "at 19° from the normal to the ab plane": 40, "at 20° from a": "over 50"}, "hole_density_of_states_mass_mₑ": 15, "effective_density_of_valence_states_at_300_K_per_cm3": 1.5e+21, "distance_to_the_next_valence_band_of_its_spin_eV": 0.28}, "structure": {"cell": {"a": 4.602, "b": 5.182, "c": 7.021, "alpha": 87.85, "beta": 70.61, "gamma": 82.38}, "sites": [["K", "1a", 0, 0, 0], ["Na", "2i", 0.3625, 0.4687, 0.3079], ["Cu", "1b", 0, 0, 0.5], ["F", "2i", 0.124, 0.2424, 0.613], ["F", "2i", 0.2132, 0.7284, 0.6087], ["F", "2i", 0.2866, 0.4923, 1.0006], ["F", "2i", 0.3322, 0.0053, 0.2721]], "relaxed_in": "r²SCAN", "starting_structure": "a calculated one from the Alexandria database"}, "ground_state": {"method": "r²SCAN", "program": "dft", "energy_above_hull_meV_per_atom": 46, "magnetic_order": "antiferromagnetic"}, "notes_on_the_results": {"notes": ["Electrons: 8.37 mₑ at 8° from b, 18.1 at 6° from [10−1] and 26000 at 20° from a, with a harmonic mean of 17.2. Their density-of-states mass, with all bands and valleys, is 13.2 mₑ. At the edge's own wavevector, the next band of its spin lies 0.55 eV higher. Among the states within 0.1 eV of the edge, that vertical distance falls to about 0.52 eV.", "Holes: 7.21 mₑ along b, 39.6 at 19° from the normal to the ab plane and 6300 at 20° from a, with a harmonic mean of 18.3. Their density-of-states mass, with all bands and valleys, is 15.3 mₑ. At the edge's own wavevector, the next band of its spin lies 0.38 eV lower. Among the states within 0.1 eV of the edge, that vertical distance falls to about 0.28 eV.", "The gap of these bands, 0.47 eV, is well under HSE06's, 1.98, but HSE06 can overstate the gaps of such compounds, so either may be the nearer.", "The real crystal may be a metal, without these band edges.", "The magnetic cell is twice as large as the crystal's primitive cell. That folds the bands, so the next band can be the same one, brought from another wavevector.", "The remaining notes are on the crystal's structure and ground state.", "Without a U, the gap in r²SCAN of a compound with moments on an open d shell can be several times too narrow."], "on_the_method": {"known_error": "We have no test on magnets or on bands as narrow as its electrons' and holes', whose masses depend strongly on the functional, and whose real carriers often hop as small polarons."}}, "run_times": {"this_property": ["r²SCAN single point with band energies, 4 runs (24 atoms, 140 k-points, spin-polarised): from 19 s (bands at 85 k-points) to 2.4 min (bands at 320 k-points) on 16 vCPUs, summing to 5.2 min.", "BoltzTraP2, band interpolation and Boltzmann transport (24 atoms, 8 bands, 353 irreducible k-points): 4 s on 4 vCPUs (Intel Xeon).", "Together these used 84 vCPU-minutes."]}}